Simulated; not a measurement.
{"formula": "CrPd2Cu2", "space_group": "C2/m", "property": "magnetic ground state among collinear orders", "method": {"name": "r²SCAN", "program": "dft", "known_error": "On metals of V to Ni other than oxides and halides in our tests, it told rightly whether a magnet has a net moment or is an antiferromagnet in 82 of 96, made strong magnets' net moments 14% too large on average, and gave moments to 13 of 22 that have no magnetic order. Its competing phases and elements may have used any of our builds. Put on one zero, their energies agreed within 0.13 meV per atom in nine of ten, but about one magnetic run in fifty ended in another state."}, "notes": ["The moments are spins alone, and a site's is that within a sphere whose radius is about 0.4 of its atom's shortest bond.", "r²SCAN puts the magnetic metals Cr, Fe and Co too low in energy beside many of their compounds, so one that has been made can seem unstable, most of all where that element is among its competing phases.", "Plain r²SCAN's moments in the antiferromagnetic metals that we tested were about right where the measured ones are large, but 1 to 2 μB too high where those are about 2 μB or less. Plain r²SCAN also gives moments, small or large, to many metals that have no magnetic order."], "caution": "Some of these results are doubtful; see the notes after them.", "structure": {"cell": {"a": 8.373, "b": 3.793, "c": 5.952, "beta": 134.15}, "sites": [["Cr", "2a", 0, 0, 0], ["Pd", "4i", 0.409, 0, 0.2037], ["Cu", "4i", 0.1954, 0, 0.5944]], "relaxed_in": "r²SCAN", "starting_structure": "a calculated one from the Alexandria database"}, "values": {"magnetic_order": "antiferromagnetic", "kind_of_order_is_decided_in_this_method": true, "net_moment_μB_per_formula_unit": 0.0, "site_moments_μB": {"Cr": [3.35, -3.35]}, "list_of_orders": [{"order": "the ground state's order (spins opposed in all of the Cr–Cr pairs at 3.81 Å, half at 4.59 Å, half at 4.69 Å, all at 5.95 Å and all at 6.02 Å)", "energy_meV_per_magnetic_atom": -155}, {"order": "spins opposed in all of the Cr–Cr pairs at 3.81 Å, half at 4.59 Å, half at 4.69 Å, all at 5.95 Å and none at 6.02 Å", "energy_meV_per_magnetic_atom": -151}, {"order": "spins opposed in all of the Cr–Cr pairs at 3.81 Å, half at 4.59 Å, half at 4.69 Å, none at 5.95 Å and all at 6.02 Å", "energy_meV_per_magnetic_atom": -150}, {"order": "spins opposed in all of the Cr–Cr pairs at 3.81 Å, half at 4.59 Å, half at 4.69 Å, none at 5.95 Å and none at 6.02 Å", "energy_meV_per_magnetic_atom": -141}, {"order": "parallel spins", "energy_meV_per_magnetic_atom": 0}]}, "ground_state": {"method": "r²SCAN", "program": "dft", "energy_above_hull_meV_per_atom": 41}, "notes_on_the_results": {"notes": ["By their coarse meshes of k-points, the list's energies can be several meV off.", "Spins are opposed in all of the Cr–Cr pairs at 3.79 Å and in half at 4.60 Å. The spins form (011) layers 1.4 Å apart, two up and two down.", "This is the lowest state found from eight collinear starts. The list's distances and energies, per Cr, are from rougher runs with fewer k-points, on the structure relaxed from parallel spins. With the two compared states relaxed and with the full k-points, this state lies 157 meV per Cr below parallel spins. The list leaves out further states, from −122 up.", "By our own fit to the orders' energies, the couplings compete. So a non-collinear order, which this search leaves out, is likely to be lower."]}}